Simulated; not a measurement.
{"formula": "SrCu2Sb2", "space_group": "I4/mmm", "property": "orbital make-up of the electronic states", "method": {"name": "r²SCAN, with Löwdin's projections of the states", "program": "our DFT code", "known_error": "In our tests on 61 crystals, our DFT code and VASP agreed within 0.05 eV on a centre and 1 point on a share nine times in ten, but another choice of orbitals often changes a share by 10 to 60% of itself, and typically moves a centre by 0.1 eV, or by 0.3 for an early metal's d and 0.7 for a metal's p."}, "notes": ["Our DFT code projects the states on free atoms' orbitals, made orthogonal by Löwdin's method, and our own script averages over energy, so counts and shares are approximate.", "A shell's centre is the mean energy of the middle 80% of its filled states, over all its element's atoms, and its marks are the means around their 10% and 90% points. Its count includes its share of the bonds, so a formally empty shell has one too.", "Energies are from the Fermi level, and states are counted down to −12 eV, or −17 for Sb 5s and Sb 5p. A shell may have gaps between its marks, so its centre is a mean and needn't be a level. Weight in a distant band can pull a mark far out, and the centre too.", "Densities of states are of both spins, and are converged to about 5%, except beside narrow peaks and in dips. Those at the Fermi level are averaged over about 0.1 eV, so beside a steep edge they take in its tail.", "The rest of the states lies in shells that aren't named, such as most elements' outer s, or in no orbital, as between the atoms. Most metals' empty p shells aren't projected on, so their neighbours' counts and shares take in part of that weight.", "The empty d shell of Sr is projected on for the shares, and not for the counts.", "The d shell of Sr is wide enough to take in part of the neighbours' states, so its weight at the Fermi level can be too high.", "These states are calculated without spin–orbit coupling, which would split Sb 5p."], "caution": "The crystal's structure or ground state is in some doubt; see the notes after the results.", "structure": {"cell": {"a": 4.485, "c": 11.451}, "sites": [["Sr", "2a", 0, 0, 0], ["Cu", "4d", 0, 0.5, 0.25], ["Sb", "4e", 0, 0, 0.3678]], "relaxed_in": "r²SCAN", "starting_structure": "a calculated one from the Open Quantum Materials Database"}, "values": {"filled_shells": {"Cu 3d": {"electrons_per_atom": 9.8, "centre_eV": -3.4, "lower_mark_eV": -4.3, "upper_mark_eV": -2.3}, "Sb 5s": {"electrons_per_atom": 1.7, "centre_eV": -10.04, "lower_mark_eV": -11.3, "upper_mark_eV": -4.8}, "Sb 5p": {"electrons_per_atom": 4.2, "centre_eV": -3.49, "lower_mark_eV": -5.7, "upper_mark_eV": -0.9}}, "states_at_the_fermi_level_per_eV_per_atom": 0.35, "mean_states_per_eV_per_atom_in_ranges_from_the_fermi_level": {"−1.5 to 0 eV": 0.33, "−0.3 to 0 eV": 0.31, "0 to 0.3 eV": 0.39, "0 to 1.5 eV": 0.29}, "shares_at_the_fermi_level_percent": {"Sb 5p": 55, "Sr 4d": 17, "Cu 3d": 11, "Sb 5s": 6, "the rest": 11}, "states_at_the_fermi_level_per_eV_per_atom_of_its_element": {"Sr 4d": 0.3, "Cu 3d": 0.096, "Sb 5s": 0.054, "Sb 5p": 0.47}}, "ground_state": {"method": "r²SCAN", "program": "our DFT code", "energy_above_hull_meV_per_atom": 49, "magnetic_order": "none"}, "notes_on_the_results": {"notes": ["Within 1.5 eV of the Fermi level the density of states, per eV and atom and averaged over about 0.1 eV, is highest (0.55) at the lower end of that range. Within 1.5 eV of the Fermi level it is lowest (0.22) at +1.05 eV.", "The remaining notes are on the crystal's structure and ground state.", "The crystal lies 49 meV per atom above another structure of this formula, one from the Materials Project in space group P4/nmm."]}, "run_times": {"this_property": ["Our DFT code, r²SCAN single point with density of states, 2 runs (5 atoms, 9×9×9 k-mesh, 16×16×16 k-mesh for the density of states): 22 to 50 s each on 4 vCPUs.", "Of these, the runs added for the analysis of the shells (methods run: r²SCAN) used 88 vCPU-seconds.", "Of these, the runs added for the analysis of the Fermi level (methods run: r²SCAN) used 3.3 vCPU-minutes.", "A calculation may also rest on runs that weren't added for it."]}}